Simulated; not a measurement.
{"step": "BH2OC(CH3)(CHC(CH3)(O))* → BHOC(CH3)(CHC(CH3)(O))* + H*", "face": "Ru(0001)", "about": "Part of a network of reactions for the thermal atomic layer deposition of Ru on itself. The slab was cut from the crystal at rev-vdW-DF2's lattice (a = 2.711, c = 4.276 Å), and is 6.4 Å thick, with its lowest 50% of atoms held. In rev-vdW-DF2's tests of this slab with Cl, CO and an adatom, a finer k-mesh than the energies' moved an energy of adsorption by up to 0.01 eV (0.5%), a wider cell (where the site was the same) by 0.01 eV (0.6%), and more held layers by 0.07 eV (3.3%), where the percentages are of those energies' mean size.", "method": "Plane-wave PAW DFT in our DFT code. rev-vdW-DF2 made the structures and vibrations, from starts that learned potentials proposed, and r²SCAN+rVV10, optB88-vdW and RPBE are single points on those structures. optB88-vdW is close kin to rev-vdW-DF2, so their agreement shows little, and RPBE has no dispersion, so it binds large fragments too weakly. A star marks what is adsorbed. Each fragment is alone in its cell on a clean face, where a film that grows is crowded and rough. Energies are electronic, with no zero-point energy unless they say so. The slab is Ru64, with its lowest 32 atoms held, in a cell of 1.02 nm² by 25 Å, with a dipole correction. Its k-mesh is 2×2 shifted for structures and 3×3 shifted for energies, which are extrapolated from a Gaussian smearing of 0.2 eV. Each energy had a search for lower electronic states. rev-vdW-DF2's also tested for a magnet, and the other methods have spin only where it found one. Wavenumbers are with the slab held still, so by the reduced mass the stretch of a bond to one of its atoms is too low, by up to about half where that atom is much the lighter. Reactants and products are each at their lowest found, and apart, from runs that aren't among those timed here. Free molecules and solids were relaxed in rev-vdW-DF2 too, in cells and meshes of their own, and each method has one cutoff for them and the slab. Atoms count as bonded within 1.22 times the sum of their covalent radii plus 0.1 Å, and hollows of different stacking aren't told apart.", "search": "The learned potential PET-MAD began 18 scans and 40 guesses with the bonds half made, and refined the lowest, which it also tried at 24 other places. Another learned potential climbed from 32 copies of the lowest tops. DFT tried 4 of the lowest paths, and a lower one may exist. Moves between sites and conformers are taken to be faster than the step. One calculator jumped between all these structures, which is the likely cause of any warning on its trajectory's energy.", "known_errors": ["Against 15 barriers of small molecules on Ru, Rh, Ir and NiAl, derived from measurements (three are those of functionals that match molecular beams, one of them RPBE), the mean absolute error was 0.41 eV (46% of the mean size) in rev-vdW-DF2, 0.50 (55%) in r²SCAN+rVV10, 0.35 (39%) in optB88-vdW and 0.16 (18%) in RPBE. On average rev-vdW-DF2 put the 7 from the gas 0.56 eV (77%) too low, the 5 splittings on the surface 0.29 eV (31%) too low and the 3 recombinations 0.28 eV (22%) too high. In rev-vdW-DF2, 29 differences between them of over 0.2 eV (0.87 on average) were 58% off, and 86% had the right sign. So rev-vdW-DF2 missed our pass mark (0.2 eV and 25%, with differences under 50% off and 85% right in sign). RPBE met it. Trends between faces are barely tested. No measured case had a halogen, a precursor or a large ligand, or was on Mo or a silicide.", "A random 162 steps were searched again on PET-MAD alone, about three times as hard and from another seed. In rev-vdW-DF2 its top was over 0.1 eV lower (about 14% of a typical barrier) in 24, and that much higher in 11. Only 10 of the lower ones were converged saddles that lead to the products, and those were at most 0.5 eV lower.", "As a test of the program alone, VASP made r²SCAN+rVV10 single points on the same structures for 1099 steps of smaller fragments without spin. Its barriers differed from our DFT code's by a mean 0.004 eV (0.6% of their mean size), and by at most 0.03."], "outcome": "The top is a saddle that was converged on DFT's forces, with a negative curvature along its mode. DFT relaxations from its two sides gave the structures before and after it. Those could stop at 0.05 eV/Å, so either may be a shelf and no true minimum.", "top_above_the_reactants_eV": {"rev-vdW-DF2": 0.04, "r²SCAN+rVV10": 0.03, "optB88-vdW": 0.1, "RPBE": -0.01, "range": "0.11 eV, of values near zero (0.07 eV without RPBE)"}, "top_above_the_free_molecule_eV": {"rev-vdW-DF2": -2.68, "r²SCAN+rVV10": -3.26, "optB88-vdW": -2.41, "RPBE": -0.56, "range": "2.70 eV, 121% of their mean size (0.85 eV without RPBE)", "signs": "agree"}, "reaction_energy_eV": {"rev-vdW-DF2": -0.18, "r²SCAN+rVV10": -0.19, "optB88-vdW": -0.11, "RPBE": -0.23, "range": "0.12 eV, 68% of their mean size (0.08 eV without RPBE)", "signs": "agree"}, "rates": {"about": "By transition-state theory, at kT/h over the highest in free energy of the top and the two sides, with no tunnelling, diffusion or count of equivalent paths. Where two fragments meet, a constant is per site, and is to be multiplied by both coverages. The adsorbate's atoms vibrate harmonically on a rigid slab, with imaginary modes and those under 50 cm⁻¹ raised to that, which understates the entropy of what is loosely bound.", "°C": [200, 300, 400], "forward": "In every method its free energy only falls, so it's at the theory's ceiling of kT/h, about 1e13 per s.", "backward": {"rev-vdW-DF2_zero_point_change_to_the_top_eV": -0.01, "rev-vdW-DF2_prefactor_over_the_top_at_300_°C_per_s": "9.0e+12", "log10_rate_constant_per_s": {"rev-vdW-DF2": [9.7, 10.3, 10.6], "r²SCAN+rVV10": [9.6, 10.2, 10.6], "optB88-vdW": [10.5, 10.9, 11.2], "RPBE": [9.2, 9.8, 10.3], "range": [1.3, 1.1, 0.9], "range_without_RPBE": [0.9, 0.7, 0.6]}}, "from_the_gas": {"about": "Of an ideal gas that is trapped at every collision, and then either leaves or takes this step, on 15 sites a nm².", "collisions_per_site_and_s_at_10_Pa": [7600.0, 6900.0, 6400.0], "log10_chance_per_collision": {"rev-vdW-DF2": [0.0, 0.0, 0.0], "r²SCAN+rVV10": [0.0, 0.0, 0.0], "optB88-vdW": [0.0, 0.0, 0.0], "RPBE": [-0.3, -1.1, -1.8], "range": [0.3, 1.1, 1.8], "range_without_RPBE": [0.0, 0.0, 0.0]}}}, "in_rev-vdW-DF2": {"apart": {"BH2OC(CH3)(CHC(CH3)(O))*": "B to 3 Ru; H to 1 Ru (×2); O to 1 Ru (×2); C to 1 Ru (×2)", "BHOC(CH3)(CHC(CH3)(O))*": "B to 3 Ru; H to 1 Ru; C to 1 Ru (×2); C to 2 Ru; O to 2 Ru", "H*": "H to 3 Ru"}, "along_the_path": {"before": {"eV_against_the_top_on_the_structures_mesh": -0.03, "parting_B1–H3_Å": 1.48, "bonded": "B to 3 Ru; H to 1 Ru (×2); C to 1 Ru (×2); C to 2 Ru; O to 2 Ru"}, "top": {"eV_against_the_top_on_the_structures_mesh": 0.0, "parting_B1–H3_Å": 1.91, "bonded": "B to 3 Ru; H to 1 Ru (×2); C to 1 Ru (×2); C to 2 Ru; O to 2 Ru"}, "after": {"eV_against_the_top_on_the_structures_mesh": -0.24, "parting_B1–H3_Å": 3.3, "bonded": "B to 3 Ru; H to 1 Ru; H to 3 Ru; C to 1 Ru (×2); C to 2 Ru; O to 2 Ru"}}, "at_the_top": {"bonds_to_the_slab_Å": {"B1–Ru(s)": [2.12, 2.21, 2.24], "H2–Ru(s)": [1.69], "H3–Ru(s)": [1.64], "C5–Ru(s)": [2.18], "C10–Ru(s)": [2.47, 2.5], "C12–Ru(s)": [2.17], "O17–Ru(s)": [2.17, 2.23]}, "own_bonds_Å": {"B1–H2": 1.47, "B1–O4": 1.39, "O4–C5": 1.44, "C5–C6": 1.51, "C5–C10": 1.46, "C10–C12": 1.45, "C12–C13": 1.51, "C12–O17": 1.39}, "bader_charge_e": -0.83, "bader_charges_e": {"B1": 1.01, "O4": -1.29, "C5": 0.33, "C6": 0.02, "C10": -0.12, "C12": 0.41, "C13": 0.03, "O17": -0.99}, "work_function_eV": {"clean": 5.3, "with_it": 4.69}, "d_band_centre_of_the_bonded_atoms_when_clean_eV": -1.46, "largest_move_of_a_slab_atom_Å": 0.14, "wavenumbers_cm-1": "280i 96 120 126 152 190 230 232 254 263 300 325 327 360 387 408 415 467 480 511 551 606 756 800 865 902 954 969 990 999 1037 1097 1180 1203 1237 1345 1346 1363 1389 1403 1424 1427 1773 1866 2851 2903 2930 2955 3020 3036 3038", "structure_Å": "B1 0.00 0.00 1.56; H2 -1.37 -0.51 1.72; H3 -0.14 1.90 1.69; O4 0.62 -0.29 2.77; C5 1.94 -0.58 2.25; C6 2.92 0.39 2.87; H7 3.97 0.14 2.66; H8 2.76 0.39 3.96; H9 2.72 1.43 2.52; C10 2.21 -2.00 2.17; H11 1.40 -2.63 2.56; C12 3.49 -2.68 2.06; C13 3.75 -3.84 2.99; H14 4.05 -3.46 3.98; H15 2.85 -4.47 3.11; H16 4.57 -4.47 2.61; O17 4.63 -1.95 1.75; Ru(s) 1.55 -0.73 0.12; Ru(s) 0.12 1.65 0.09; Ru(s) -1.28 -0.76 0.05; Ru(s) 2.80 -3.12 0.04; Ru(s) 4.23 -0.76 -0.02; Ru(s) 5.53 -3.05 0.04"}}, "notes": ["No barrier was sought between the gas and its adsorbed state."], "run_times": ["a search for a fragment's poses with the learned potential PET-MAD (81 atoms): 783 s on 16 vCPUs (Intel Xeon).", "a search for a step's saddles with the learned potential PET-MAD (81 atoms): 507 s on 16 vCPUs (Intel Xeon).", "rev-vdW-DF2 search for a saddle and its ends in our DFT code, with the learned potential PET-MAD choosing the steps, 2 runs (81 atoms): 296 to 985 s each on 16 vCPUs (AMD EPYC, Intel Xeon).", "rev-vdW-DF2 relaxation of a slab in our DFT code (64 atoms): 29 s on 16 vCPUs (AMD EPYC).", "rev-vdW-DF2 single point on a slab in our DFT code, with a search for lower electronic states, 3 runs (64 to 81 atoms): 18 to 635 s each on 16 vCPUs (AMD EPYC, Intel Xeon).", "r²SCAN+rVV10 single point on a slab in our DFT code, with a search for lower electronic states, 2 runs (64 to 81 atoms): 115 to 181 s each on 16 vCPUs (AMD EPYC, Intel Xeon).", "optB88-vdW single point on a slab in our DFT code, with a search for lower electronic states, 2 runs (64 to 81 atoms): 35 to 82 s each on 16 vCPUs (AMD EPYC, Intel Xeon).", "RPBE single point on a slab in our DFT code, with a search for lower electronic states, 2 runs (64 to 81 atoms): 31 to 53 s each on 16 vCPUs (AMD EPYC).", "searches for saddles and their ends with a learned potential, and not DFT (81 atoms): 17 s on one shared H100.", "rev-vdW-DF2 force constants of an adsorbate by finite differences in our DFT code, 3 runs (81 atoms): 515 to 848 s each on 16 vCPUs (AMD EPYC, Intel Xeon)."]}